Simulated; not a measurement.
{"material": "amorphous SiO₂/largely crystalline HfO₂ with an oxide layer of 50% Ag and 50% Tl", "family": "dipole layers between amorphous silica and largely crystalline hafnia", "design": {"dopant": "Ag", "codopant": "Tl", "share": 50}, "added_cations_1e14_per_cm2": {"Ag": 3.63, "Tl": 3.63}, "method": "Learned potentials made this structure. NEP89 quenched the two films, and PET-MAD relaxed them, and then, with every mass set to 25 u, melted the middle of the stack at 5000 K, held it at 3200 K for 4.5 ps, cooled it to 1400 K in 9 ps and then to 100 K, and relaxed it. r²SCAN at 500 eV (PAW, Γ point, dipole correction) then relaxed it for up to 12 steps, towards 0.12 eV/Å. Atoms tagged 0 stayed where the potentials put them, and those tagged 2 moved as one body. The undoped stacks' and crystalline oxides' values were calculated beforehand in the DFT code, with the same PAW files. A threshold shift is the vacuum step of a blank, which is the same stack with a layer of HfO₂, less this stack's.", "check_against_measurements": "This method missed its check: for six elements, differences between mean shifts were 0.32 V off, where 0.25 was allowed and predicting no change gives 0.44. That supports a large change's direction, and not its size. The other quantities are unchecked. No measured shift was compared for Ag. No measured shift was compared for Tl.", "limits": "There is no silicon channel, gate metal or fixed charge, and the layer was put at the interface by hand. The potentials have no explicit long-range electrostatics. PET-MAD's energies favour large dipoles more than r²SCAN's do, so it probably exaggerates differences between layers. The slab's free faces can set its gap. The melt's height is fixed by an assumed volume for each oxide, which the added thickness mostly repeats.", "note": "This is one small glass. Its step scatters from glass to glass by 0.6 to 1.2 V, depending on the layer, so only the mean of many is a prediction. A state's shares are as the DFT code divides it among the atoms, and another division would give other shares.", "zero_of_the_shifts": "The blank only adds HfO₂ to HfO₂, which should shift nothing, yet its vacuum step lies 0.26 ± 0.05 V from that of the stack with no layer, for an unknown cause. So the zero of these shifts is unsure by about that much, and those from the blank were mostly more negative than the measured ones.", "threshold_shift_of_all_cells_V": {"mean": -0.949, "standard_error": 0.081, "cells": 123, "mean_from_the_stack_with_no_layer": -0.672}, "r2SCAN": {"vacuum_step_hafnia_less_silica_eV": -0.142, "slab_gap_eV": 2.597, "highest_filled_state_shares": {"O": 0.47, "Si": 0.01, "Hf": 0.03, "Tl": 0.32, "Ag": 0.17}, "lowest_empty_state_shares": {"O": 0.32, "Si": 0.01, "Hf": 0.03, "Tl": 0.28, "Ag": 0.36}, "threshold_shift_V": -1.687, "largest_force_left_eV_per_angstrom": 0.111, "dopants": {"Ag": {"effective_coordination_number": 2.98, "oxygen_bond_angstrom": 2.27, "share_of_its_oxygens_on_Si": 0.71, "share_of_its_oxygens_on_Hf": 0.36}, "Tl": {"effective_coordination_number": 3.06, "oxygen_bond_angstrom": 2.548, "share_of_its_oxygens_on_Si": 0.46, "share_of_its_oxygens_on_Hf": 0.62}}, "Si_O_Si_bridges": 42, "oxygens_on_one_Si": 12, "O_O_bonds": 0}, "structure_from_the_learned_potentials": {"cell_angstrom": [10.5, 10.5, 29.0], "elements": "O O Si O O Si O O O O Si Si O Si O O Si Si Si O Si O O O Si Si O O O O Si Si O O O O Si O O O O O Si O Si Si O Si O O O O Si O O O O O O O O Si O Si Si Si O O Si O O O O O Hf O O O O O O Hf Hf Hf Hf O Hf Hf O O O O O O O Hf O Hf O O O O O O Hf O Hf Hf O O Hf O Hf O O O O O Hf Hf Hf O O Hf O O O Hf O O O Hf Hf O O Hf O O O O Hf Hf O O Tl Tl O O Tl Ag Tl Ag Ag O Ag O", "tags": "100111001101111001110010100101000110100000010100001100010110011111110101211221212111122111112222212112211222112221221111111122221112212212112222111111111111", "positions_angstrom": [[1.351, 5.534, 11.897], [4.109, 6.675, 7.494], [1.584, 4.051, 8.017], [3.703, 4.028, 14.472], [9.454, 6.293, 11.421], [1.509, 4.124, 11.185], [2.352, 7.379, 5.74], [8.678, 5.124, 7.634], [5.212, 10.399, 10.184], [8.708, 3.532, 9.703], [1.629, 8.667, 6.461], [0.451, 6.91, 11.854], [4.305, 4.59, 17.944], [1.33, 9.051, 9.605], [2.521, 1.62, 14.301], [1.655, 8.47, 8.087], [7.398, 9.168, 8.55], [3.059, 7.667, 19.535], [9.208, 10.235, 10.764], [3.663, 2.004, 10.133], [3.836, 0.393, 6.319], [2.869, 3.189, 7.549], [4.656, 2.32, 12.676], [0.127, 3.354, 7.853], [4.367, 3.026, 11.179], [7.943, 5.652, 6.27], [7.91, 9.407, 5.45], [1.067, 7.803, 10.603], [6.96, 10.434, 7.63], [0.998, 9.631, 16.504], [5.672, 6.67, 7.913], [6.789, 10.482, 6.009], [5.194, 10.15, 5.768], [10.493, 10.007, 9.8], [10.339, 0.226, 14.255], [5.534, 3.272, 6.675], [9.021, 9.95, 13.759], [0.074, 8.82, 5.973], [6.182, 8.06, 8.609], [6.534, 6.389, 6.582], [7.602, 4.289, 5.397], [2.514, 9.981, 6.067], [3.943, 3.288, 6.319], [2.584, 10.027, 9.944], [9.007, 8.393, 6.176], [3.298, 2.794, 13.549], [3.984, 0.674, 7.924], [2.973, 6.073, 6.488], [8.116, 2.613, 7.3], [3.692, 1.853, 5.565], [0.278, 3.087, 11.322], [1.8, 4.295, 9.613], [9.042, 3.619, 8.148], [3.614, 4.779, 5.665], [7.008, 1.477, 5.364], [4.328, 4.716, 10.995], [8.846, 6.849, 5.623], [2.636, 3.291, 12.058], [8.504, 3.822, 12.248], [8.65, 8.45, 7.774], [5.913, 5.393, 8.881], [3.868, 0.473, 9.553], [8.895, 1.322, 11.031], [9.214, 2.896, 11.109], [8.28, 5.483, 12.178], [5.857, 4.844, 10.406], [7.768, 0.529, 13.776], [6.005, 3.203, 10.58], [7.038, 2.917, 6.134], [7.899, 9.661, 9.981], [1.665, 5.462, 7.239], [6.885, 5.671, 11.341], [0.436, 6.008, 23.629], [6.657, 9.52, 19.998], [2.977, 4.182, 19.477], [8.076, 7.75, 21.62], [5.356, 0.754, 21.815], [1.792, 1.539, 17.526], [8.12, 2.498, 23.575], [3.83, 9.152, 19.963], [0.431, 2.509, 23.634], [8.416, 6.856, 15.426], [10.467, 6.054, 18.164], [0.122, 2.621, 18.201], [5.515, 6.191, 17.788], [0.429, 9.511, 23.636], [6.828, 4.249, 23.202], [7.935, 7.824, 19.505], [1.515, 7.476, 18.916], [4.084, 7.683, 18.089], [10.094, 6.177, 16.17], [9.606, 0.768, 18.119], [8.076, 4.247, 21.617], [8.12, 9.495, 23.581], [5.355, 4.254, 21.812], [1.578, 7.76, 23.206], [0.106, 0.756, 21.818], [2.712, 0.977, 19.369], [2.826, 7.766, 21.62], [4.057, 2.558, 19.968], [9.303, 4.29, 18.056], [8.076, 0.746, 21.622], [5.355, 7.757, 21.814], [9.298, 2.5, 19.978], [5.355, 9.444, 18.497], [0.104, 7.759, 21.82], [4.24, 2.505, 22.101], [6.827, 7.75, 23.205], [6.867, 0.213, 17.807], [6.719, 5.989, 16.18], [1.576, 0.759, 23.21], [8.125, 5.994, 23.575], [9.491, 2.504, 22.104], [9.341, 7.829, 17.974], [5.679, 2.502, 23.629], [2.872, 9.511, 23.58], [3.649, 6.15, 20.004], [4.16, 0.472, 18.047], [7.964, 4.149, 19.554], [0.144, 9.46, 18.287], [1.122, 0.956, 15.621], [1.44, 4.635, 18.115], [6.75, 5.81, 19.305], [7.964, 0.762, 19.437], [2.827, 4.257, 21.616], [2.877, 6.009, 23.57], [2.874, 2.512, 23.578], [9.493, 6.003, 22.103], [8.126, 5.919, 13.714], [6.896, 2.557, 19.16], [1.527, 2.671, 19.707], [9.489, 9.506, 22.107], [6.825, 0.749, 23.207], [6.651, 7.972, 17.901], [5.683, 6.003, 23.626], [4.244, 6.006, 22.098], [9.308, 6.086, 19.936], [0.105, 4.254, 21.818], [1.38, 10.078, 19.598], [9.188, 9.457, 19.944], [1.581, 4.257, 23.204], [4.239, 9.506, 22.105], [5.678, 9.502, 23.633], [2.826, 0.763, 21.623], [5.376, 2.316, 17.189], [1.848, 7.406, 15.08], [9.218, 9.498, 12.184], [0.437, 7.603, 13.264], [5.514, 9.987, 12.535], [6.633, 1.548, 9.282], [6.198, 3.95, 14.552], [8.816, 2.537, 14.617], [7.286, 0.414, 15.812], [8.556, 8.69, 14.712], [2.458, 4.456, 16.151], [10.461, 2.52, 16.088]]}, "structure_after_r2SCAN": {"cell_angstrom": [10.5, 10.5, 29.0], "elements": "O O Si O O Si O O O O Si Si O Si O O Si Si Si O Si O O O Si Si O O O O Si Si O O O O Si O O O O O Si O Si Si O Si O O O O Si O O O O O O O O Si O Si Si Si O O Si O O O O O Hf O O O O O O Hf Hf Hf Hf O Hf Hf O O O O O O O Hf O Hf O O O O O O Hf O Hf Hf O O Hf O Hf O O O O O Hf Hf Hf O O Hf O O O Hf O O O Hf Hf O O Hf O O O O Hf Hf O O Tl Tl O O Tl Ag Tl Ag Ag O Ag O", "tags": "100111001101111001110010100101000110100000010100001100010110011111110101211221212111122111112222212112211222112221221111111122221112212212112222111111111111", "positions_angstrom": [[1.403, 5.54, 11.892], [4.109, 6.675, 7.494], [1.584, 4.051, 8.017], [3.696, 4.046, 14.394], [9.526, 6.322, 11.362], [1.548, 4.137, 11.165], [2.352, 7.379, 5.74], [8.678, 5.124, 7.634], [5.222, 10.396, 10.189], [8.724, 3.556, 9.702], [1.629, 8.667, 6.461], [0.516, 6.927, 11.824], [4.233, 4.784, 17.715], [1.355, 9.07, 9.594], [2.543, 1.604, 14.182], [1.655, 8.47, 8.087], [7.398, 9.168, 8.55], [3.002, 7.877, 19.319], [9.234, 10.259, 10.729], [3.717, 2.028, 10.09], [3.836, 0.393, 6.319], [2.869, 3.189, 7.549], [4.701, 2.323, 12.636], [0.127, 3.354, 7.853], [4.418, 3.037, 11.15], [7.943, 5.652, 6.27], [7.91, 9.407, 5.45], [1.144, 7.812, 10.582], [6.96, 10.434, 7.63], [0.927, 9.769, 16.295], [5.672, 6.67, 7.913], [6.789, 10.482, 6.009], [5.194, 10.15, 5.768], [10.508, 10.007, 9.762], [10.181, 0.478, 14.124], [5.534, 3.272, 6.675], [8.934, 10.078, 13.648], [0.074, 8.82, 5.973], [6.182, 8.06, 8.609], [6.534, 6.389, 6.582], [7.602, 4.289, 5.397], [2.514, 9.981, 6.067], [3.943, 3.288, 6.319], [2.591, 10.064, 9.929], [9.007, 8.393, 6.176], [3.337, 2.797, 13.486], [3.984, 0.674, 7.924], [2.973, 6.073, 6.488], [8.116, 2.613, 7.3], [3.692, 1.853, 5.565], [0.324, 3.096, 11.289], [1.829, 4.323, 9.596], [9.042, 3.619, 8.148], [3.614, 4.779, 5.665], [7.008, 1.477, 5.364], [4.388, 4.732, 11.012], [8.846, 6.849, 5.623], [2.686, 3.29, 11.996], [8.581, 3.884, 12.232], [8.65, 8.45, 7.774], [5.913, 5.393, 8.881], [3.893, 0.482, 9.55], [8.944, 1.35, 10.996], [9.256, 2.925, 11.1], [8.347, 5.547, 12.147], [5.905, 4.859, 10.407], [7.616, 0.552, 13.535], [6.053, 3.219, 10.554], [7.038, 2.917, 6.134], [7.913, 9.692, 9.961], [1.665, 5.462, 7.239], [6.953, 5.697, 11.302], [0.374, 6.217, 23.395], [6.59, 9.713, 19.772], [2.925, 4.368, 19.261], [8.014, 7.958, 21.386], [5.293, 0.963, 21.581], [1.726, 1.702, 17.33], [8.058, 2.707, 23.341], [3.774, 9.361, 19.738], [0.368, 2.717, 23.4], [8.426, 7.022, 15.378], [10.43, 6.24, 17.991], [0.069, 2.828, 17.997], [5.434, 6.384, 17.601], [0.366, 9.72, 23.401], [6.766, 4.458, 22.968], [7.854, 8.017, 19.275], [1.453, 7.663, 18.709], [4.009, 7.896, 17.865], [10.149, 6.328, 15.987], [9.557, 0.952, 17.891], [8.014, 4.456, 21.383], [8.058, 9.704, 23.347], [5.293, 4.463, 21.578], [1.516, 7.968, 22.972], [0.043, 0.965, 21.584], [2.654, 1.157, 19.159], [2.764, 7.974, 21.385], [4.008, 2.756, 19.729], [9.236, 4.498, 17.836], [8.014, 0.955, 21.388], [5.293, 7.966, 21.58], [9.244, 2.708, 19.742], [5.295, 9.643, 18.263], [0.041, 7.968, 21.585], [4.178, 2.714, 21.867], [6.764, 7.959, 22.971], [6.824, 0.394, 17.579], [6.71, 6.102, 16.062], [1.514, 0.968, 22.975], [8.063, 6.202, 23.341], [9.429, 2.712, 21.87], [9.242, 7.988, 17.706], [5.617, 2.711, 23.395], [2.809, 9.719, 23.346], [3.616, 6.362, 19.764], [4.103, 0.674, 17.83], [7.896, 4.346, 19.326], [0.072, 9.635, 18.089], [1.061, 1.096, 15.465], [1.367, 4.814, 17.946], [6.683, 6.019, 19.111], [7.906, 0.966, 19.198], [2.764, 4.466, 21.382], [2.814, 6.218, 23.336], [2.812, 2.721, 23.344], [9.431, 6.212, 21.869], [8.187, 6.062, 13.653], [6.841, 2.753, 18.934], [1.48, 2.85, 19.495], [9.427, 9.715, 21.873], [6.763, 0.958, 22.972], [6.577, 8.163, 17.662], [5.62, 6.212, 23.392], [4.181, 6.215, 21.864], [9.248, 6.293, 19.718], [0.043, 4.463, 21.584], [1.322, 10.253, 19.376], [9.126, 9.636, 19.702], [1.519, 4.466, 22.97], [4.177, 9.715, 21.871], [5.616, 9.711, 23.399], [2.764, 0.972, 21.389], [5.271, 2.533, 16.979], [1.883, 7.548, 15.033], [9.26, 9.509, 12.134], [0.521, 7.644, 13.215], [5.408, 9.986, 12.578], [6.695, 1.518, 9.349], [6.218, 4.139, 14.444], [8.725, 2.707, 14.532], [7.132, 0.61, 15.569], [8.55, 8.832, 14.638], [2.309, 4.657, 15.915], [10.454, 2.731, 15.887]]}, "run_times": ["melt and quench of 2 cells with the learned potential PET-MAD, 64 runs (156 atoms): 1,989 to 6,281 s each on 4 vCPUs (AMD EPYC, Intel Xeon).", "r²SCAN relaxation, 124 runs (156 atoms): 122 to 889 s each on 16 vCPUs (AMD EPYC, Intel Xeon).", "HSE06 single point, 4 runs (156 atoms): 450 to 810 s each on 16 vCPUs (AMD EPYC, Intel Xeon)."]}